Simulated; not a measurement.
{"material": "amorphous SiO₂/largely crystalline HfO₂ with an oxide layer of 75% Lu and 25% Nb", "family": "dipole layers between amorphous silica and largely crystalline hafnia", "design": {"dopant": "Lu", "codopant": "Nb", "share": 25}, "added_cations_1e14_per_cm2": {"Lu": 5.44, "Nb": 1.81}, "method": "Learned potentials made this structure. NEP89 quenched the two films, and PET-MAD relaxed them, and then, with every mass set to 25 u, melted the middle of the stack at 5000 K, held it at 3200 K for 4.5 ps, cooled it to 1400 K in 9 ps and then to 100 K, and relaxed it. r²SCAN at 500 eV (PAW, Γ point, dipole correction) then relaxed it for up to 12 steps, towards 0.12 eV/Å. Atoms tagged 0 stayed where the potentials put them, and those tagged 2 moved as one body. The undoped stacks' and crystalline oxides' values were calculated beforehand in the DFT code, with the same PAW files. A threshold shift is the vacuum step of a blank, which is the same stack with a layer of HfO₂, less this stack's.", "check_against_measurements": "This method missed its check: for six elements, differences between mean shifts were 0.32 V off, where 0.25 was allowed and predicting no change gives 0.44. That supports a large change's direction, and not its size. The other quantities are unchecked. No measured shift was compared for Lu. No measured shift was compared for Nb.", "limits": "There is no silicon channel, gate metal or fixed charge, and the layer was put at the interface by hand. The potentials have no explicit long-range electrostatics. PET-MAD's energies favour large dipoles more than r²SCAN's do, so it probably exaggerates differences between layers. The slab's free faces can set its gap. The melt's height is fixed by an assumed volume for each oxide, which the added thickness mostly repeats.", "note": "This is one small glass. Its step scatters from glass to glass by 0.6 to 1.2 V, depending on the layer, so only the mean of many is a prediction. A state's shares are as the DFT code divides it among the atoms, and another division would give other shares.", "zero_of_the_shifts": "The blank only adds HfO₂ to HfO₂, which should shift nothing, yet its vacuum step lies 0.26 ± 0.05 V from that of the stack with no layer, for an unknown cause. So the zero of these shifts is unsure by about that much, and those from the blank were mostly more negative than the measured ones. This layer's mean shift is negative from the blank and positive from the stack with no layer, so the calculation doesn't show which way it moves a threshold.", "threshold_shift_of_all_cells_V": {"mean": -0.088, "standard_error": 0.078, "cells": 126, "mean_from_the_stack_with_no_layer": 0.186}, "r2SCAN": {"vacuum_step_hafnia_less_silica_eV": -2.028, "slab_gap_eV": 3.056, "highest_filled_state_shares": {"O": 0.92, "Si": 0.02, "Hf": 0.02, "Nb": 0.0, "Lu": 0.04}, "lowest_empty_state_shares": {"O": 0.32, "Si": 0.0, "Hf": 0.07, "Nb": 0.61, "Lu": 0.0}, "threshold_shift_V": 1.012, "largest_force_left_eV_per_angstrom": 0.09, "dopants": {"Lu": {"effective_coordination_number": 5.31, "oxygen_bond_angstrom": 2.208, "share_of_its_oxygens_on_Si": 0.48, "share_of_its_oxygens_on_Hf": 0.52}, "Nb": {"effective_coordination_number": 5.27, "oxygen_bond_angstrom": 1.96, "share_of_its_oxygens_on_Si": 0.0, "share_of_its_oxygens_on_Hf": 0.91}}, "Si_O_Si_bridges": 43, "oxygens_on_one_Si": 11, "O_O_bonds": 0}, "structure_from_the_learned_potentials": {"cell_angstrom": [10.5, 10.5, 29.0], "elements": "O Si O O O Si Si Si Si O O Si O O O O Si O O O O O O Si O Si O O O O O Si O O O O Si O O Si O O Si O Si Si O O O Si Si Si Si O Si Si O Si O O O Si Si O O O O O O O O O O Hf O O O Hf Hf Hf O O O Hf O O O O Hf Hf Hf Hf O Hf Hf O O O O O Hf Hf O O O Hf Hf Hf O O O O O O O Hf O O O O O O O Hf O O Hf Hf Hf O O Hf O O O O Hf O O O O O O Hf O O Nb O O O O O O Lu Lu Nb Lu O O O Lu Lu O Lu O O", "tags": "1001110111111100000110001101011101111010101110000101000111010000011100012222111221212111111121221122212122212222111211122112121221112211221122121111111111111111111111", "positions_angstrom": [[2.938, 9.283, 11.452], [4.524, 10.298, 5.76], [1.972, 4.996, 6.306], [3.063, 0.171, 9.355], [2.425, 4.764, 17.878], [1.178, 3.154, 14.717], [3.104, 3.962, 6.877], [8.826, 6.424, 11.558], [4.559, 9.066, 11.406], [1.016, 9.043, 9.771], [4.982, 5.104, 12.426], [1.983, 10.146, 10.439], [1.479, 0.911, 11.313], [7.669, 3.036, 10.395], [4.598, 0.019, 7.398], [3.506, 0.895, 5.097], [0.924, 6.164, 6.772], [7.426, 4.479, 6.154], [9.435, 8.549, 8.47], [9.176, 6.646, 13.111], [4.658, 0.147, 15.053], [1.912, 10.171, 6.702], [0.801, 6.593, 8.341], [9.848, 1.529, 6.105], [7.19, 6.367, 11.316], [7.567, 2.372, 11.863], [3.828, 8.836, 5.536], [10.242, 2.675, 10.529], [4.62, 3.964, 6.21], [10.308, 4.031, 14.836], [4.952, 5.971, 9.949], [0.088, 7.784, 9.287], [3.237, 8.404, 8.055], [4.701, 3.433, 10.484], [3.854, 2.526, 12.818], [5.5, 8.489, 16.407], [4.888, 3.492, 12.131], [7.57, 10.186, 7.354], [6.393, 3.052, 12.734], [2.565, 8.672, 6.581], [9.757, 0.336, 12.115], [9.697, 3.078, 6.511], [8.436, 10.312, 11.281], [4.886, 7.59, 12.008], [5.594, 6.234, 11.428], [2.15, 1.126, 5.98], [9.974, 0.565, 7.418], [9.91, 5.659, 6.388], [6.497, 2.114, 6.741], [4.731, 4.516, 9.26], [7.138, 0.727, 6.17], [0.085, 1.768, 11.932], [8.919, 4.444, 6.86], [8.658, 4.427, 8.478], [4.135, 9.626, 8.683], [9.059, 3.782, 10.011], [5.136, 9.178, 9.876], [1.548, 8.351, 15.09], [6.092, 4.233, 8.356], [5.002, 10.008, 12.611], [2.488, 2.455, 6.876], [8.942, 10.105, 8.236], [6.124, 3.7, 6.812], [1.508, 7.546, 6.098], [8.492, 1.073, 5.325], [9.301, 4.942, 11.08], [8.698, 0.133, 9.718], [9.856, 7.249, 10.598], [3.309, 4.565, 8.342], [6.03, 0.002, 5.224], [0.724, 1.404, 5.248], [2.471, 4.126, 14.788], [3.466, 2.79, 22.085], [5.217, 3.906, 22.366], [10.47, 5.316, 21.884], [5.21, 5.277, 23.835], [1.787, 6.858, 20.039], [6.92, 0.131, 19.811], [6.95, 5.513, 19.72], [6.969, 1.323, 23.476], [6.967, 0.067, 21.894], [8.47, 1.4, 19.616], [1.716, 0.027, 23.848], [3.198, 5.457, 16.074], [6.964, 8.04, 22.076], [5.244, 9.37, 20.247], [1.713, 9.81, 20.13], [10.319, 4.222, 18.135], [1.694, 8.338, 18.402], [3.647, 0.315, 19.811], [0.047, 5.604, 19.71], [1.605, 2.957, 17.966], [3.455, 5.317, 21.884], [6.216, 10.437, 16.219], [8.72, 3.905, 22.369], [8.713, 5.28, 23.836], [0.268, 1.882, 18.982], [6.073, 1.535, 17.451], [8.722, 0.028, 23.846], [5.217, 0.028, 23.849], [5.214, 9.158, 22.376], [3.301, 5.588, 19.681], [3.464, 0.066, 21.892], [5.178, 6.637, 19.934], [10.469, 2.79, 22.087], [3.46, 6.568, 23.47], [1.717, 3.908, 22.372], [10.262, 0.147, 19.82], [10.468, 0.068, 21.888], [10.463, 8.042, 22.08], [5.22, 2.47, 23.895], [1.709, 7.721, 23.899], [8.81, 4.145, 20.25], [4.74, 6.309, 15.236], [5.371, 1.432, 19.945], [3.468, 1.321, 23.476], [3.487, 6.944, 17.953], [0.19, 6.914, 18.11], [7.723, 0.136, 15.034], [1.72, 2.47, 23.903], [5.215, 7.718, 23.898], [10.407, 9.47, 18.292], [3.289, 2.009, 18.63], [6.962, 6.571, 23.465], [7.074, 3.83, 18.47], [6.96, 5.316, 21.88], [5.155, 8.084, 18.442], [8.715, 9.158, 22.372], [10.469, 1.319, 23.476], [8.115, 8.884, 11.86], [1.817, 8.928, 16.551], [6.748, 6.569, 15.792], [6.971, 2.791, 22.082], [8.71, 7.72, 23.896], [6.922, 9.485, 18.168], [1.705, 4.198, 20.21], [1.713, 9.158, 22.373], [3.462, 8.041, 22.085], [3.611, 9.497, 18.376], [5.028, 4.11, 20.022], [1.714, 5.278, 23.846], [8.718, 2.471, 23.902], [8.641, 9.418, 20.273], [10.463, 6.572, 23.469], [4.67, 4.035, 17.05], [6.732, 6.651, 17.933], [5.232, 2.937, 18.375], [1.336, 2.291, 16.109], [0.98, 2.182, 13.367], [7.225, 0.822, 11.675], [0.039, 8.429, 14.563], [7.817, 4.998, 15.246], [2.633, 9.005, 14.095], [4.718, 8.417, 14.326], [3.328, 0.617, 13.403], [8.908, 2.964, 18.535], [8.787, 8.029, 18.165], [6.754, 7.789, 14.215], [8.937, 2.573, 12.759], [8.574, 7.506, 16.094], [9.945, 6.206, 14.994], [8.535, 8.908, 13.951], [8.668, 6.588, 19.772], [8.387, 3.059, 14.832], [8.708, 2.391, 16.832], [1.721, 6.684, 15.298]]}, "structure_after_r2SCAN": {"cell_angstrom": [10.5, 10.5, 29.0], "elements": "O Si O O O Si Si Si Si O O Si O O O O Si O O O O O O Si O Si O O O O O Si O O O O Si O O Si O O Si O Si Si O O O Si Si Si Si O Si Si O Si O O O Si Si O O O O O O O O O O Hf O O O Hf Hf Hf O O O Hf O O O O Hf Hf Hf Hf O Hf Hf O O O O O Hf Hf O O O Hf Hf Hf O O O O O O O Hf O O O O O O O Hf O O Hf Hf Hf O O Hf O O O O Hf O O O O O O Hf O O Nb O O O O O O Lu Lu Nb Lu O O O Lu Lu O Lu O O", "tags": "1001110111111100000110001101011101111010101110000101000111010000011100012222111221212111111121221122212122212222111211122112121221112211221122121111111111111111111111", "positions_angstrom": [[2.84, 8.964, 11.203], [4.524, 10.298, 5.76], [1.972, 4.996, 6.306], [3.073, 0.176, 9.386], [1.999, 4.971, 17.706], [0.876, 3.305, 14.593], [3.104, 3.962, 6.877], [8.788, 6.431, 11.493], [4.456, 9.079, 11.304], [0.914, 9.132, 9.672], [5.108, 5.195, 12.403], [1.96, 10.085, 10.409], [1.492, 0.832, 11.373], [7.658, 2.98, 10.324], [4.598, 0.019, 7.398], [3.506, 0.895, 5.097], [0.924, 6.164, 6.772], [7.426, 4.479, 6.154], [9.435, 8.549, 8.47], [8.973, 6.626, 13.071], [4.323, 0.407, 14.956], [1.912, 10.171, 6.702], [0.801, 6.593, 8.341], [9.848, 1.529, 6.105], [7.185, 6.426, 11.119], [7.525, 2.32, 11.78], [3.828, 8.836, 5.536], [10.246, 2.664, 10.469], [4.62, 3.964, 6.21], [9.996, 4.159, 14.642], [4.903, 6.012, 9.908], [0.085, 7.783, 9.274], [3.237, 8.404, 8.055], [4.723, 3.479, 10.489], [3.828, 2.761, 12.875], [5.099, 8.7, 16.217], [4.909, 3.605, 12.118], [7.57, 10.186, 7.354], [6.411, 3.068, 12.7], [2.565, 8.672, 6.581], [9.712, 0.312, 12.038], [9.697, 3.078, 6.511], [8.386, 10.287, 11.22], [4.897, 7.66, 11.945], [5.607, 6.322, 11.342], [2.15, 1.126, 5.98], [9.974, 0.565, 7.418], [9.91, 5.659, 6.388], [6.497, 2.114, 6.741], [4.729, 4.543, 9.241], [7.138, 0.727, 6.17], [0.005, 1.76, 11.876], [8.919, 4.444, 6.86], [8.658, 4.427, 8.478], [4.135, 9.626, 8.683], [9.042, 3.767, 9.981], [5.175, 9.214, 9.841], [1.211, 8.545, 14.898], [6.092, 4.233, 8.356], [4.65, 10.151, 12.474], [2.488, 2.455, 6.876], [8.942, 10.105, 8.236], [6.124, 3.7, 6.812], [1.508, 7.546, 6.098], [8.492, 1.073, 5.325], [9.242, 4.919, 11.067], [8.651, 0.176, 9.688], [9.904, 7.224, 10.606], [3.309, 4.565, 8.342], [6.03, 0.002, 5.224], [0.724, 1.404, 5.248], [2.137, 4.301, 14.65], [2.951, 3.046, 21.866], [4.701, 4.163, 22.147], [9.954, 5.573, 21.665], [4.694, 5.534, 23.616], [1.298, 7.094, 19.811], [6.386, 0.422, 19.563], [6.484, 5.744, 19.506], [6.454, 1.58, 23.256], [6.452, 0.323, 21.675], [7.985, 1.644, 19.439], [1.2, 0.284, 23.628], [2.85, 5.641, 15.922], [6.449, 8.297, 21.858], [4.756, 9.611, 20.026], [1.209, 10.037, 19.923], [9.837, 4.448, 17.904], [1.204, 8.578, 18.179], [3.136, 0.512, 19.613], [-0.438, 5.836, 19.483], [1.147, 3.19, 17.835], [2.94, 5.574, 21.665], [5.844, 10.635, 16.115], [8.205, 4.162, 22.15], [8.198, 5.536, 23.617], [-0.243, 2.12, 18.783], [5.701, 1.577, 17.586], [8.207, 0.284, 23.627], [4.702, 0.285, 23.63], [4.699, 9.415, 22.157], [2.822, 5.84, 19.473], [2.948, 0.322, 21.673], [4.705, 6.869, 19.741], [9.954, 3.047, 21.868], [2.945, 6.825, 23.251], [1.202, 4.164, 22.154], [9.75, 0.379, 19.605], [9.953, 0.324, 21.669], [9.948, 8.298, 21.86], [4.705, 2.727, 23.676], [1.194, 7.977, 23.68], [8.326, 4.387, 20.025], [4.395, 6.47, 15.09], [4.812, 1.689, 19.907], [2.953, 1.577, 23.256], [3.053, 7.141, 17.733], [-0.275, 7.116, 17.858], [7.361, 0.255, 14.954], [1.204, 2.726, 23.684], [4.699, 7.974, 23.678], [9.924, 9.699, 18.078], [2.802, 2.2, 18.47], [6.446, 6.827, 23.246], [6.57, 4.028, 18.32], [6.444, 5.573, 21.661], [4.692, 8.298, 18.238], [8.2, 9.415, 22.153], [9.954, 1.576, 23.257], [8.038, 8.862, 11.769], [1.384, 9.18, 16.352], [6.395, 6.708, 15.615], [6.456, 3.048, 21.863], [8.195, 7.977, 23.677], [6.474, 9.634, 18.01], [1.192, 4.427, 19.994], [1.197, 9.415, 22.154], [2.947, 8.298, 21.866], [3.131, 9.688, 18.182], [4.506, 4.345, 19.823], [1.198, 5.535, 23.627], [8.203, 2.727, 23.683], [8.13, 9.677, 20.057], [9.947, 6.829, 23.25], [4.212, 4.089, 16.865], [6.275, 6.834, 17.741], [4.751, 3.099, 18.281], [0.96, 2.472, 16.001], [0.884, 2.257, 13.284], [7.154, 0.774, 11.661], [-0.305, 8.556, 14.417], [7.511, 5.157, 15.171], [2.297, 9.214, 13.921], [4.378, 8.586, 14.167], [3.042, 0.899, 13.31], [8.427, 3.183, 18.33], [8.306, 8.264, 17.991], [6.41, 7.914, 14.058], [8.899, 2.526, 12.657], [8.175, 7.712, 15.926], [9.651, 6.354, 14.994], [8.191, 9.025, 13.904], [8.199, 6.823, 19.582], [8.05, 3.248, 14.594], [8.189, 2.609, 16.631], [1.424, 6.89, 15.152]]}, "run_times": ["melt and quench of 2 cells with the learned potential PET-MAD, 64 runs (166 atoms): 3,004 to 6,030 s each on 4 vCPUs (AMD EPYC).", "r²SCAN relaxation, 127 runs (166 atoms): 113 to 1,209 s each on 16 vCPUs (AMD EPYC, Intel Xeon).", "HSE06 single point, 4 runs (166 atoms): 428 to 587 s each on 16 vCPUs (AMD EPYC)."]}